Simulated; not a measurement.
{"material": "amorphous SiO₂/largely crystalline HfO₂ with an oxide layer of 50% Gd and 50% Ti", "family": "dipole layers between amorphous silica and largely crystalline hafnia", "design": {"dopant": "Gd", "codopant": "Ti", "share": 50}, "added_cations_1e14_per_cm2": {"Gd": 3.63, "Ti": 3.63}, "method": "Learned potentials made this structure. NEP89 quenched the two films, and PET-MAD relaxed them, and then, with every mass set to 25 u, melted the middle of the stack at 5000 K, held it at 3200 K for 4.5 ps, cooled it to 1400 K in 9 ps and then to 100 K, and relaxed it. r²SCAN in VASP at 420 eV (PAW, Γ point, dipole correction) then relaxed it for up to 12 steps, towards 0.12 eV/Å. Atoms tagged 0 stayed where the potentials put them, and those tagged 2 moved as one body. A threshold shift is the vacuum step of a blank, which is the same stack with a layer of HfO₂, less this stack's. The learned potential is poor for open 4f shells, so it melted Y in place of Gd, and only the DFT relaxation tells the two apart. There Gd is trivalent, with its 4f electrons held in the core, so their levels are left out of the gap. Our DFT code has no PAW file of Eu, Gd or Yb with 4f in the core, so VASP calculated these cells. The undoped ones are our DFT code's.", "check_against_measurements": "This method missed its check: for six elements, differences between mean shifts were 0.32 V off, where 0.25 was allowed and predicting no change gives 0.44. That supports a large change's direction, and not its size. The other quantities are unchecked. Measured with Gd alone, in other stacks: about −0.35 V from a cap of unknown dose, though +0.11 V without the gate's silicon overlayer (Caraveo-Frescas et al., Applied Physics Letters, 2012). Measured with Ti alone, in other stacks: about +0.25 V for 1 nm of its oxide (Maeng et al., Applied Physics Letters 96, 082905, 2010).", "limits": "There is no silicon channel, gate metal or fixed charge, and the layer was put at the interface by hand. The potentials have no explicit long-range electrostatics. PET-MAD's energies favour large dipoles more than r²SCAN's do, so it probably exaggerates differences between layers. The slab's free faces can set its gap. The melt's height is fixed by an assumed volume for each oxide, which the added thickness mostly repeats.", "note": "This is one small glass. Its step scatters from glass to glass by 0.6 to 1.2 V, depending on the layer, so only the mean of many is a prediction. A state's shares are of its weight inside VASP's PAW spheres, and another division would give other shares.", "zero_of_the_shifts": "The blank only adds HfO₂ to HfO₂, which should shift nothing, yet its vacuum step lies 0.26 ± 0.05 V from that of the stack with no layer, for an unknown cause. So the zero of these shifts is unsure by about that much, and those from the blank were mostly more negative than the measured ones.", "threshold_shift_of_all_cells_V": {"mean": -0.309, "standard_error": 0.072, "cells": 126, "mean_from_the_stack_with_no_layer": -0.04}, "r2SCAN": {"vacuum_step_hafnia_less_silica_eV": -1.179, "slab_gap_eV": 3.254, "highest_filled_state_shares": {"O": 0.94, "Si": 0.0, "Hf": 0.06, "Ti": 0.0, "Gd": 0.0}, "lowest_empty_state_shares": {"O": 0.08, "Si": 0.0, "Hf": 0.06, "Ti": 0.85, "Gd": 0.01}, "threshold_shift_V": 0.412, "largest_force_left_eV_per_angstrom": 1.269, "dopants": {"Gd": {"effective_coordination_number": 5.53, "oxygen_bond_angstrom": 2.317, "share_of_its_oxygens_on_Si": 0.5, "share_of_its_oxygens_on_Hf": 0.55}, "Ti": {"effective_coordination_number": 4.5, "oxygen_bond_angstrom": 1.887, "share_of_its_oxygens_on_Si": 0.0, "share_of_its_oxygens_on_Hf": 0.88}}, "Si_O_Si_bridges": 44, "oxygens_on_one_Si": 9, "O_O_bonds": 0}, "structure_from_the_learned_potentials": {"cell_angstrom": [10.5, 10.5, 29.0], "elements": "O Si Si O O Si Si O O Si O O O O O O Si Si O O O O O Si O O O O O Si O O Si Si Si O O O O O Si O Si O O Si O Si O O O O O O Si Si Si O Si O Si O O O O O Si Si Si O O O O O Hf O O O O O Hf O Hf O Hf O O O O Hf O O O O O Hf O Hf Hf O Hf O O Hf Hf O O O O Hf O O Hf O O Hf Hf O Hf Hf O Hf Hf O O O Hf O O O O Hf O Hf O O Hf Hf O O O O O O Ti O Gd O O Gd Gd O Ti O O Gd Ti O Ti O O O O O O O", "tags": "1000100101101101111100110000111110100111001011001001100111001011001001112222122121212212112222211222212112121122122112121111112121122112221111111111111111111111111111", "positions_angstrom": [[2.217, 2.632, 10.688], [0.858, 0.258, 6.634], [0.683, 7.931, 6.286], [0.767, 7.976, 7.917], [1.622, 0.056, 12.265], [5.648, 7.048, 6.541], [1.409, 3.101, 6.699], [3.078, 3.951, 12.712], [6.904, 7.275, 5.489], [5.303, 0.889, 9.831], [0.536, 8.24, 12.282], [8.52, 2.298, 8.162], [4.946, 0.643, 11.403], [6.214, 8.646, 12.813], [2.857, 6.079, 8.006], [3.206, 8.331, 12.581], [2.012, 4.014, 11.513], [5.567, 1.534, 12.707], [9.132, 7.116, 11.393], [2.07, 8.941, 10.202], [10.346, 3.455, 6.441], [1.143, 9.414, 5.752], [0.396, 0.001, 14.611], [9.646, 8.674, 11.45], [4.306, 6.373, 5.885], [8.108, 4.556, 6.94], [7.948, 8.412, 7.573], [8.141, 2.042, 5.689], [8.67, 9.588, 12.305], [7.782, 2.707, 9.536], [6.922, 5.826, 11.474], [2.152, 5.336, 10.58], [3.179, 2.818, 13.916], [8.178, 8.204, 5.953], [7.36, 9.617, 13.378], [1.36, 10.481, 8.157], [1.685, 6.778, 5.758], [4.033, 1.534, 9.048], [5.608, 9.9, 9.246], [0.434, 4.123, 12.018], [8.206, 0.493, 6.242], [6.148, 6.028, 7.689], [9.57, 3.121, 12.129], [6.993, 0.261, 7.337], [5.671, 1.422, 16.098], [1.933, 9.024, 11.859], [1.627, 2.932, 8.286], [8.802, 3.104, 6.765], [10.066, 9.269, 9.983], [5.395, 8.51, 7.27], [6.852, 3.969, 9.191], [8.887, 2.953, 10.68], [4.375, 6.644, 10.11], [9.749, 0.4, 6.756], [2.838, 5.842, 6.412], [2.956, 2.749, 9.245], [7.79, 6.748, 10.493], [7.052, 8.081, 10.011], [6.639, 9.308, 8.006], [1.596, 1.596, 6.066], [0.787, 0.937, 13.366], [2.412, 4.269, 6.126], [4.936, 10.346, 18.104], [6.744, 1.569, 9.926], [9.667, 7.594, 5.763], [8.064, 9.692, 5.248], [3.381, 5.611, 9.478], [0.899, 9.18, 9.008], [7.376, 5.182, 8.258], [8.406, 5.994, 9.187], [10.013, 1.67, 12.66], [3.89, 4.071, 9.201], [4.473, 6.742, 21.941], [4.143, 8.492, 23.752], [2.994, 10.242, 23.326], [6.952, 4.992, 23.706], [0.557, 4.97, 20.126], [9.396, 8.495, 23.749], [6.994, 10.246, 21.746], [2.832, 1.393, 19.217], [0.331, 1.492, 22.22], [8.86, 6.465, 19.459], [5.587, 4.991, 22.228], [7.793, 1.29, 18.684], [2.997, 3.242, 23.324], [1.7, 4.998, 23.702], [5.926, 4.981, 19.994], [7.0, 6.736, 21.744], [0.219, 0.239, 17.81], [9.646, 1.98, 18.171], [4.47, 3.242, 21.933], [4.469, 10.245, 21.942], [9.722, 6.746, 21.936], [1.698, 1.492, 23.692], [9.395, 4.998, 23.752], [1.478, 10.344, 19.509], [4.983, 8.166, 15.857], [8.25, 6.742, 23.329], [5.585, 1.494, 22.231], [9.393, 1.488, 23.748], [8.249, 3.243, 23.334], [3.546, 6.16, 16.555], [1.745, 3.246, 21.74], [1.423, 10.06, 16.261], [4.482, 5.193, 18.333], [7.001, 3.243, 21.748], [5.74, 1.533, 20.14], [9.721, 3.246, 21.944], [1.697, 2.155, 13.873], [4.099, 1.593, 17.445], [9.715, 10.242, 21.931], [6.954, 8.492, 23.698], [1.94, 3.274, 19.527], [1.745, 10.239, 21.739], [1.749, 6.742, 21.74], [6.907, 3.101, 19.667], [6.95, 6.993, 19.474], [4.14, 1.497, 23.752], [6.6, 4.836, 13.164], [2.997, 6.741, 23.327], [3.662, 7.141, 18.834], [6.471, 10.193, 19.254], [1.835, 6.688, 19.635], [5.081, 5.974, 13.768], [6.1, 6.343, 17.787], [2.381, 9.28, 18.024], [0.336, 4.996, 22.225], [8.742, 5.49, 17.001], [1.702, 8.494, 23.696], [2.455, 8.42, 15.676], [8.772, 3.649, 19.148], [8.248, 10.242, 23.328], [6.951, 1.496, 23.707], [3.605, 7.128, 14.344], [5.803, 8.5, 20.182], [4.142, 4.988, 23.747], [0.335, 8.496, 22.221], [5.583, 8.494, 22.228], [10.467, 4.601, 15.02], [8.715, 2.662, 16.433], [0.886, 6.161, 17.921], [0.356, 1.595, 20.016], [5.855, 3.374, 17.889], [3.273, 3.54, 17.878], [6.81, 2.669, 16.404], [0.835, 8.471, 20.094], [7.148, 7.645, 16.13], [7.842, 9.186, 14.841], [6.799, 0.675, 13.305], [10.363, 6.002, 13.316], [1.837, 4.732, 16.194], [0.61, 3.426, 17.925], [8.726, 4.579, 15.467], [3.411, 3.545, 15.297], [6.021, 3.062, 12.41], [5.114, 8.4, 11.028], [3.677, 8.057, 17.135], [2.735, 0.938, 16.251], [9.795, 5.26, 18.598], [7.431, 8.644, 18.234], [8.687, 4.06, 13.087], [1.893, 6.162, 14.189], [8.192, 6.108, 14.456], [3.084, 4.963, 19.859], [6.822, 3.944, 15.126], [4.251, 1.641, 13.633]]}, "structure_after_r2SCAN": {"cell_angstrom": [10.5, 10.5, 29.0], "elements": "O Si Si O O Si Si O O Si O O O O O O Si Si O O O O O Si O O O O O Si O O Si Si Si O O O O O Si O Si O O Si O Si O O O O O O Si Si Si O Si O Si O O O O O Si Si Si O O O O O Hf O O O O O Hf O Hf O Hf O O O O Hf O O O O O Hf O Hf Hf O Hf O O Hf Hf O O O O Hf O O Hf O O Hf Hf O Hf Hf O Hf Hf O O O Hf O O O O Hf O Hf O O Hf Hf O O O O O O Ti O Gd O O Gd Gd O Ti O O Gd Ti O Ti O O O O O O O", "tags": "1000100101101101111100110000111110100111001011001001100111001011001001112222122121212212112222211222212112121122122112121111112121122112221111111111111111111111111111", "positions_angstrom": [[2.163, 2.785, 10.747], [0.858, 0.258, 6.634], [0.683, 7.931, 6.286], [0.767, 7.976, 7.917], [1.34, 0.234, 12.069], [5.648, 7.048, 6.541], [1.409, 3.101, 6.699], [2.868, 4.168, 12.832], [6.904, 7.275, 5.489], [5.224, 0.974, 9.778], [0.38, 8.422, 12.211], [8.52, 2.298, 8.162], [4.826, 0.863, 11.364], [6.25, 8.999, 12.72], [2.857, 6.079, 8.006], [3.073, 8.647, 12.612], [1.887, 4.174, 11.539], [5.458, 1.844, 12.576], [8.91, 7.437, 11.291], [2.024, 8.971, 10.213], [10.346, 3.455, 6.441], [1.143, 9.414, 5.752], [0.068, 0.094, 14.389], [9.54, 8.944, 11.353], [4.306, 6.373, 5.885], [8.108, 4.556, 6.94], [7.948, 8.412, 7.573], [8.141, 2.042, 5.689], [8.641, 9.96, 12.171], [7.755, 2.689, 9.511], [6.64, 6.271, 11.278], [2.054, 5.476, 10.589], [2.985, 2.905, 13.886], [8.178, 8.204, 5.953], [7.35, 10.025, 13.263], [1.36, 10.481, 8.157], [1.685, 6.778, 5.758], [3.983, 1.68, 9.013], [5.408, 10.004, 9.168], [0.29, 4.293, 11.979], [8.206, 0.493, 6.242], [6.148, 6.028, 7.689], [9.398, 3.341, 12.072], [6.993, 0.261, 7.337], [5.258, 1.812, 16.231], [1.795, 9.204, 11.831], [1.627, 2.932, 8.286], [8.802, 3.104, 6.765], [10.023, 9.408, 9.877], [5.395, 8.51, 7.27], [6.852, 3.969, 9.191], [8.873, 3.013, 10.604], [4.265, 6.783, 10.122], [9.749, 0.4, 6.756], [2.838, 5.842, 6.412], [2.911, 2.857, 9.295], [7.652, 7.037, 10.303], [6.958, 8.379, 9.73], [6.639, 9.308, 8.006], [1.596, 1.596, 6.066], [0.542, 1.075, 13.22], [2.412, 4.269, 6.126], [4.214, 10.587, 17.75], [6.719, 1.558, 9.91], [9.667, 7.594, 5.763], [8.064, 9.692, 5.248], [3.313, 5.711, 9.509], [0.899, 9.18, 9.008], [7.376, 5.182, 8.258], [8.337, 6.092, 9.18], [9.776, 1.931, 12.715], [3.846, 4.176, 9.315], [3.94, 7.426, 21.605], [3.61, 9.176, 23.416], [2.462, 10.926, 22.99], [6.419, 5.676, 23.369], [0.066, 5.663, 19.792], [8.863, 9.179, 23.413], [6.462, 10.93, 21.41], [2.246, 1.969, 18.856], [-0.202, 2.177, 21.883], [8.383, 7.119, 19.057], [5.055, 5.676, 21.891], [7.234, 1.985, 18.275], [2.465, 3.926, 22.987], [1.167, 5.682, 23.366], [5.438, 5.639, 19.728], [6.468, 7.42, 21.408], [-0.347, 0.784, 17.577], [9.186, 2.565, 17.957], [3.938, 3.926, 21.597], [3.936, 10.929, 21.605], [9.189, 7.43, 21.6], [1.166, 2.177, 23.356], [8.862, 5.682, 23.416], [0.886, 10.967, 19.261], [4.684, 8.659, 15.621], [7.718, 7.427, 22.993], [5.053, 2.179, 21.894], [8.86, 2.172, 23.411], [7.716, 3.928, 22.998], [3.363, 6.39, 16.207], [1.212, 3.93, 21.403], [0.821, 10.261, 16.143], [4.079, 5.829, 18.011], [6.468, 3.927, 21.412], [5.207, 2.188, 19.742], [9.188, 3.931, 21.608], [1.557, 2.207, 13.71], [3.391, 2.214, 17.054], [9.182, 10.927, 21.595], [6.421, 9.176, 23.362], [1.467, 3.948, 19.27], [1.212, 10.924, 21.402], [1.217, 7.426, 21.403], [6.413, 3.779, 19.351], [6.506, 7.705, 19.196], [3.607, 2.181, 23.415], [6.325, 5.212, 12.945], [2.464, 7.426, 22.991], [3.275, 7.772, 18.449], [5.886, 10.819, 18.848], [1.362, 7.44, 19.234], [4.886, 6.414, 13.618], [5.727, 6.998, 17.548], [1.726, 9.669, 17.968], [-0.197, 5.681, 21.888], [8.317, 6.018, 16.616], [1.169, 9.179, 23.36], [2.185, 8.846, 15.664], [8.298, 4.269, 18.857], [7.716, 10.926, 22.992], [6.419, 2.181, 23.37], [3.381, 7.444, 14.43], [5.282, 9.207, 19.859], [3.609, 5.672, 23.41], [-0.198, 9.18, 21.885], [5.051, 9.178, 21.891], [10.126, 4.924, 14.817], [8.364, 3.168, 16.178], [0.445, 6.779, 17.56], [-0.183, 2.258, 19.741], [5.529, 4.176, 17.557], [2.871, 4.098, 17.731], [6.429, 3.108, 16.305], [0.185, 9.109, 19.831], [6.812, 7.958, 15.714], [7.805, 9.635, 14.753], [6.757, 1.072, 13.174], [10.149, 6.288, 13.089], [1.478, 5.2, 16.003], [0.16, 4.01, 17.673], [8.361, 4.917, 15.181], [3.072, 3.466, 15.398], [5.791, 3.387, 12.204], [4.988, 8.541, 11.045], [3.504, 9.04, 17.072], [2.117, 1.129, 16.098], [9.332, 5.867, 18.273], [6.958, 9.356, 17.994], [8.43, 4.352, 12.858], [1.611, 6.513, 14.097], [7.787, 6.402, 14.094], [2.54, 5.704, 19.471], [6.457, 4.223, 14.851], [4.197, 1.888, 13.602]]}, "run_times": ["melt and quench of 2 cells with the learned potential PET-MAD, 64 runs (166 atoms): 3,699 to 5,642 s each on 4 vCPUs (AMD EPYC).", "r²SCAN relaxation in VASP, 128 runs (166 atoms): 1,316 to 18,866 s each on 16 vCPUs (AMD EPYC, Intel Xeon).", "HSE06 single point in VASP, 4 runs (166 atoms): 1,279 to 2,992 s each on 16 vCPUs (AMD EPYC, Intel Xeon)."]}